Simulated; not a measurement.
{"property": "XPS core-level shifts at a defect", "host": "zinc-blende InP", "formula": "InP", "space_group": "F-43m", "defect": "P on a site of In", "symbol": "P_In(0)", "charge": 0, "series": ["Core-level shifts of the host's atoms around native defects in zinc-blende InP"], "method": "Every value is calculated by DFT, and not measured, in the plane-wave PAW program VASP 6.6.1. The cell has 216 sites, on a lattice from r²SCAN in our DFT code, with one mean-value k-point, a cutoff of 320 eV and the PAW files In and P_GW. The In that gets a hole has In_d instead, whose d shell is in the valence, both with the hole and without, but not in the relaxation or the table of atoms. The start is the lowest state of this charge in an earlier search of many sites, shapes and spins, in r²SCAN and HSE06. Its relaxation is in the meta-GGA r²SCAN, as a closed shell. That state's bonds, charges and core levels are used to choose at most three atoms, within 5.5 Å of the defect. On that structure, r²SCAN, the screened hybrid HSE06 and the GGA PBEsol give each one's binding energy as the difference of two total energies (ΔSCF), without and with a whole core hole. Its electron leaves the cell, the valence electrons relax, and the atoms and the other core electrons are held. The hole has no spin, and there is no spin–orbit coupling. Such an energy holds a constant of the PAW file, so only its shift is given, from a reference in the same supercell. Our own code aligns each cell with the perfect one by its far atoms' core levels, and takes out the potential of a charged defect's images, as Kumagai and Oba's point charges (Phys. Rev. B 89, 195205) in the crystal's calculated static permittivity. Bader charges are from critic2, with the smooth valence density summed in the whole density's basins, so they can differ from all-electron ones. The warm-ups start from neutral atoms' density, which in a charged cell draws a harmless warning from VASP's mixer (BRMIX).", "definitions": "A positive shift is to a higher binding energy. It's that between two peaks of one sample, with one Fermi level, in the limit of few defects. A defect that moves the Fermi level also moves all the peaks together, which isn't counted. A charged defect's own potential is counted, with no screening by free carriers or by a nearby defect of the other sign. The initial-state part is from the Kohn–Sham core level in the ground state, and the screening part is the rest, which is negative where the electrons screen the hole better than at the reference. The final state is the one that an SCF with a closed shell reached, and there are no satellites, widths or intensities. Few atoms lie beside a dilute defect, so a shift doesn't show that its peak could be seen. A small v is a vacancy.", "lab_check": "This method missed its lab check, whose mark was a mean miss of 25%. On 36 shifts of a host's atom with one or two known bonds changed, r²SCAN's mean miss was 0.63 eV, or 56% of the measured shifts' mean size (59% in HSE06 and 52% in PBEsol). Of the 34 that were measured at 0.3 eV or more, it gave 33 the right sign and 1 almost no shift, but it gave the smaller shift of Si–H in silicon the wrong sign. All are lines of O, C, Si, Ge or As, so no metal's line was checked, and none was measured at a lone defect in a bulk crystal. They are of the same bond at a surface, at an interface or in a film, where its strain, screening and charge differ. Our shift was too large in 13 of the 14 where our defect was charged (mostly O–H), and too small in 15 of the 22 where it was neutral. On 6 shifts between two forms of a guest, mostly in heavily doped or implanted samples, r²SCAN's mean miss was 2.55 eV (89%), with every sign right. Most of that miss is from two shifts in SiO₂ between forms of opposite charge, which it made about 2.5 times too large.", "known_error": "In our tests in r²SCAN, a cell about twice as large moved 35 shifts at 16 charged defects by a mean 0.02 eV (1.5% of their mean size) and at most 0.08, and 12 shifts at 6 neutral ones by a mean 0.04 eV (6%) and at most 0.15, at a deep defect in silicon. A cutoff of 600 eV with harder PAW files for the light elements moved 20 shifts by a mean 0.01 eV (0.7%). Like atoms' core levels in the perfect cells differ by up to 0.04 eV, and mostly by under 0.01, so a shift of under 0.1 eV means little. Searching 61 defects again, with three times the random moves, found a lower state at 7 of their 183 stable charges (4%).", "notes": ["With one k-point, atoms that should be alike beside a deep defect in silicon can differ in their places and shifts, and the most shifted of them is the one given. This host's narrow gap probably gives it the same error.", "In our tests on a few gas molecules, the frozen core of this PAW file for P made P 2p shifts about 8% larger than all-electron ΔSCF's in PySCF."], "lines": [{"line": "P 2p", "atom": "P1", "which": "part of the defect itself, on no site of P's own or sharing one", "neighbours_in_r²SCAN": "3 P at 2.24 Å", "Bader_charge_in_r²SCAN_e": 0.0, "against": "the line of P in the perfect crystal", "shift_eV": {"r²SCAN": 1.7, "HSE06": 1.7, "PBEsol": 1.52}, "agreement_between_methods": "The three methods agree on the sign. They span 0.18 eV, or 11% of their mean size.", "parts_in_r²SCAN_eV": {"initial_state": 1.54, "screening": 0.16}, "alignment_and_images_included_in_r²SCAN_eV": -0.01, "reference_sites_in_r²SCAN": [{"neighbours": "4 In at 2.56 Å", "Bader_charge_e": -0.82}]}, {"line": "P 2p", "atom": "P5", "which": "of the P at and around the defect, the one with the largest negative initial-state shift, which is on or near a site of its own, 2.3 Å from the nearest part of the defect", "neighbours_in_r²SCAN": "3 In at 2.52 Å", "Bader_charge_in_r²SCAN_e": -0.74, "against": "the line of P in the perfect crystal", "shift_eV": {"r²SCAN": -0.6, "HSE06": -0.62, "PBEsol": -0.54}, "agreement_between_methods": "The three methods agree on the sign. They span 0.08 eV, or 14% of their mean size.", "parts_in_r²SCAN_eV": {"initial_state": -0.6, "screening": 0.0}, "alignment_and_images_included_in_r²SCAN_eV": -0.01, "reference_sites_in_r²SCAN": [{"neighbours": "4 In at 2.56 Å", "Bader_charge_e": -0.82}]}, {"line": "In 3d", "atom": "In14", "which": "of the In at and around the defect, the one with the largest initial-state shift, which is on or near a site of its own, 4.1 Å from the nearest part of the defect", "neighbours_in_r²SCAN": "4 P at 2.52 to 2.58 Å", "Bader_charge_in_r²SCAN_e": 0.8, "against": "the line of In in the perfect crystal", "shift_eV": {"r²SCAN": -0.26, "HSE06": -0.26, "PBEsol": -0.23}, "agreement_between_methods": "The three methods agree on the sign. They span 0.03 eV, or 12% of their mean size.", "parts_in_r²SCAN_eV": {"initial_state": -0.25, "screening": -0.01}, "alignment_and_images_included_in_r²SCAN_eV": -0.01, "reference_sites_in_r²SCAN": [{"neighbours": "4 P at 2.56 Å", "Bader_charge_e": 0.82}]}], "structure_in_r²SCAN": {"shape": "One P lies between the sites, with 3 P at 2.24 Å. A 4-fold site of In is empty, 1.34 Å from the P.", "largest_force_eV_per_Å": 0.02, "nearest_and_most_shifted_atoms": {"columns": "atom, x, y and z (Å from the defect's middle), Bader charge (e), and initial-state shift (eV; In 3d and P 2p) from its own site in the perfect crystal, or for one of the defect's own atoms from its reference. The initial-state shifts of In are rough here, with the d shell frozen, which has moved them by up to 0.6 eV, or more than their size", "rows": ["P1 0.386 -0.385 0.386 +0.00 +1.54", "P2 0.998 1.680 0.998 -0.57 +0.62", "P3 -1.680 -0.998 0.998 -0.57 +0.62", "P4 0.998 -0.997 -1.680 -0.57 +0.62", "P5 -1.686 1.686 -1.685 -0.74 -0.60", "In6 2.589 0.374 2.589 +0.83 +0.01", "In7 2.589 -2.588 -0.374 +0.83 +0.01", "In8 -0.374 -2.589 2.589 +0.83 +0.01", "P9 1.105 -1.105 4.064 -0.82 -0.02", "P10 4.064 -1.105 1.105 -0.82 -0.02", "P11 1.105 -4.064 1.105 -0.82 -0.02", "In12 -3.272 0.527 -3.271 +0.80 -0.25", "In13 -0.527 3.272 -3.272 +0.80 -0.25", "In14 -3.272 3.272 -0.526 +0.80 -0.25", "In15 -0.454 -2.498 -3.293 +0.82 +0.21", "In16 -3.293 -2.498 -0.454 +0.82 +0.21"]}, "primitive_cell_Å": ["2.9534 -2.9534 0.0000", "-2.9534 0.0000 -2.9533", "2.9534 2.9534 0.0000"], "supercell_matrix": [[-3, -6, -3], [-3, 0, 3], [-3, 0, -3]], "nearest_image_Å": 17.7}, "run_times": ["r²SCAN relaxation in VASP, with core levels and a triplet's single point (216 atoms): 1,957 s on 16 vCPUs (AMD EPYC).", "r²SCAN relaxation of the perfect cell in VASP, with core levels (216 atoms): 286 s on 16 vCPUs (Intel Xeon).", "r²SCAN single point in VASP, and its Bader charges in critic2, 2 runs (216 atoms): 400 to 446 s each on 16 vCPUs (AMD EPYC).", "r²SCAN single points without a core hole and with each, in VASP, from a semilocal warm-up, 4 runs (216 atoms): 763 to 1,367 s each on 16 vCPUs (AMD EPYC).", "HSE06 single point without a core hole, in VASP, from a semilocal warm-up, 4 runs (216 atoms): 1,412 to 2,700 s each on 16 vCPUs (AMD EPYC).", "HSE06 single point with a core hole, in VASP, from a semilocal warm-up, 5 runs (216 atoms): 1,651 to 2,738 s each on 16 vCPUs (AMD EPYC).", "PBEsol single points without a core hole and with each, in VASP, from a semilocal warm-up, 4 runs (216 atoms): 291 to 674 s each on 16 vCPUs (AMD EPYC).", "PBEsol single point without a core hole, in VASP, from a semilocal warm-up (216 atoms): 126 s on 16 vCPUs (Intel Xeon)."]}